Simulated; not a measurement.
{"formula": "Cs2CrO4", "space_group": "Pnma", "property": "relaxed structure and ground state", "method": {"name": "HSEsol", "program": "dft", "in_general": "The crystal is relaxed with density functional theory in a plane-wave PAW code, using HSEsol, a hybrid of PBEsol with a quarter of exact exchange at short range, with spin. DFT starts from a learned potential's guess (PET-MAD or PET-OMat) where that lies near the starting structure, and from the starting structure too where the guess goes far. A few collinear magnetic orders are tried wherever a moment survives, and the relaxation keeps the starting symmetry unless such an order lowers it. All this is at 0 K, for perfectly ordered crystals, without zero-point energy, spin–orbit coupling, a Hubbard U or long-range dispersion forces. Here r²SCAN relaxes each crystal first and searches its magnetic orders. HSEsol then relaxes it again on a coarser k-mesh, and its energy is corrected to the usual mesh by the change that r²SCAN shows between the two. In HSE06, where we tested it, that leaves an error of about 2 meV per atom in an insulator, and up to 20 in a metal. Where both functionals give a crystal no moments and a gap of over 0.15 eV, and r²SCAN shows that the coarser mesh displaces its structure, that is corrected in the same way.", "caveats": ["HSEsol keeps HSE06's screening length, which HSE06's authors chose partly by its agreement with 13 solids' measured band gaps, and this crystal may have been among them."]}, "structure": {"cell": {"a": 8.352, "b": 6.217, "c": 11.106}, "sites": [["Cs", "4c", 0.0149, 0.25, 0.1954], ["Cs", "4c", 0.3304, 0.25, 0.9119], ["Cr", "4c", 0.266, 0.25, 0.5795], ["O", "4c", 0.2094, 0.25, 0.4394], ["O", "4c", 0.4593, 0.25, 0.5867], ["O", "8d", 0.1964, 0.0362, 0.6448]], "relaxed_in": "HSEsol", "starting_structure": "a measured one from the Crystallography Open Database", "before_relaxation": {"space_group": "Pnma", "cell": {"a": 8.363, "b": 6.226, "c": 11.135}, "sites": [["Cs", "4c", 0.019, 0.25, 0.2], ["Cs", "4c", 0.322, 0.25, 0.917], ["Cr", "4c", 0.242, 0.25, 0.583], ["O", "4c", 0.178, 0.25, 0.447], ["O", "4c", 0.433, 0.25, 0.583], ["O", "8d", 0.178, 0.039, 0.65]]}}, "values": {"volume_Å3_per_atom": 20.6, "density_g_per_cm3": 4.4, "formation_energy_eV_per_atom": -1.927, "band_gap_eV": 4.81, "least_direct_gap_eV": 4.83, "magnetic_order": "none"}, "measured": ["Measured at an unlisted temperature: a = 8.363 Å, b = 6.226 Å and c = 11.135 Å (Miller, Zeitschrift für Kristallographie, 1938; COD 1010443). Cells that old were often given in kX units, and so may be 0.2% too short. The relaxed volume is 0.5% smaller. In the measured cell, the relaxed fractional coordinates put every atom within 0.28 Å of its measured place."], "notes_on_the_results": {"notes": ["Relaxed Cs₂CrO₄: space group Pnma, 28 atoms in the primitive cell, 20.60 Å³ per atom, 4.40 g/cm³", "Neighbours: Cs1 has 9 O at 2.96 to 3.34 Å. Cs2 has 10 O at 3.10 to 3.57 Å [1 more O at 3.77 Å]. Cr has 4 O (3 at 1.62 and 1 at 1.63 Å) [CrO₄ tetrahedron]. O1 has 1 Cr at 1.63 Å and 5 Cs (4 at 2.96 to 3.16 and 1 at 3.57 Å). O2 has 1 Cr at 1.62 Å and 4 Cs (1 at 3.10, 1 at 3.17 and 2 at 3.34 Å). O3 has 1 Cr at 1.62 Å and 5 Cs at 3.05 to 3.44 Å. The shortest Cs–Cr distance is 3.64 Å.", "DFT ends in this structure both from the starting structure and from a learned potential's guess. Those two relaxations were in r²SCAN, from whose result HSEsol went on.", "Formation energy: −1.927 eV per atom, from bcc Cs (space group Im-3m), antiferromagnetic bcc Cr (space group Im-3m) and O₂ molecules.", "Magnetism: no moments. No lower state with moments came from a search in r²SCAN, or from a start with high spins in HSEsol.", "r²SCAN had relaxed the crystal to 21.31 Å³ per atom.", "Band gap (HSEsol): 4.81 eV, indirect, from a point near k = (0, 0.28, 0) to Γ. At their nearest, the two edges' k-points lie 0.29 Å⁻¹ apart. The least direct gap is 4.83 eV, at a point near k = (0, 0.42, 0.5). On this structure r²SCAN's gap is 3.66 eV, and its least direct gap is 3.68 eV. Here k is in the reciprocal axes of the conventional cell."]}, "run_times": {"this_calculation": ["The learned potential PET-OMat, first guess at the structure, which DFT may not use (28 atoms): 9 s on 4 vCPUs (AMD EPYC).", "r²SCAN single point, 3 runs (28 atoms): from 13 s (8 k-points) to 80 s (16 k-points, spin-polarised) on 4 vCPUs (AMD EPYC), summing to 2.9 min.", "r²SCAN single point, 2 runs (28 atoms, 72 k-points): 6 s each on 16 vCPUs (AMD EPYC).", "r²SCAN relaxation, 2 runs (28 atoms, 5 steps): 7 s (12 k-points) and 8 s (18 k-points) on 16 vCPUs (AMD EPYC).", "HSEsol single point, 3 runs (28 atoms, 8 k-points): from 78 s to 11 min (spin-polarised) on 16 vCPUs, summing to 15 min.", "PBEsol+U single point (28 atoms, 4 k-points, spin-polarised): 32 s on 4 vCPUs (AMD EPYC).", "HSEsol relaxation (28 atoms, 8 k-points, 5 steps): 3.8 min on 16 vCPUs (AMD EPYC).", "r²SCAN single point with band energies, 2 runs (28 atoms, 16 k-points): 6 s (bands at 22 k-points) and 9 s (bands at 43 k-points) on 16 vCPUs (AMD EPYC).", "r²SCAN single point with band energies (28 atoms, 16 k-points, bands at 7 k-points): 23 s on 4 vCPUs (AMD EPYC).", "HSEsol single point with band energies (28 atoms, 12 k-points, bands at 3 k-points): 94 s on 16 vCPUs (AMD EPYC).", "Together these used 5.7 vCPU-hours."]}}